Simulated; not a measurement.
{"formula": "URu2Si2", "space_group": "I4/mmm", "property": "relaxed structure and ground state", "method": {"name": "rVV10", "program": "VASP 6.6.1", "in_general": "The crystal is relaxed with density functional theory in VASP, a plane-wave PAW code, using rVV10, a nonlocal van der Waals functional, with spin. DFT starts from a learned potential's guess (PET-MAD or PET-OMat) where that lies near the starting structure, and from the starting structure too where the guess goes far. A few collinear magnetic orders are tried wherever a moment survives, and the relaxation keeps the starting symmetry unless such an order lowers it. All this is at 0 K, for perfectly ordered crystals, without zero-point energy, spin–orbit coupling or a Hubbard U. VASP gives the energies, forces and stresses, and our own optimiser moves the atoms and the cell, with the stress corrected for the finite cutoff.", "caveats": ["The moments on uranium are the spins alone, without the orbital moment, which opposes the spin and is usually as large or larger. The real moments on uranium, and their order, may be quite different, and in many such metals they vanish.", "Spin–orbit coupling, which is left out, splits the 5f bands of uranium, and DFT can miss strong correlation in them, so the real states at the Fermi level may be quite different.", "A partly filled f shell can have several states, which VASP didn't search, so this one may not be the lowest. We haven't tested this functional against measurements on such crystals."]}, "notes": ["The moments on uranium are the spins alone, without the orbital moment, which opposes the spin and is usually as large or larger. The real moments on uranium, and their order, may be quite different, and in many such metals they vanish.", "Uranium has no stable isotope, so this crystal is radioactive.", "A partly filled f shell can have several states, which VASP didn't search, so this one may not be the lowest. We haven't tested this functional against measurements on such crystals."], "values": {"volume_Å3_per_atom": 16.89, "density_g_per_cm3": 9.76, "formation_energy_eV_per_atom": -0.662, "band_gap_eV": 0.0, "magnetic_order": "antiferromagnetic", "net_spin_moment_μB_per_formula_unit": 0.0, "largest_atomic_spin_moment_μB": 1.93}, "structure": {"cell": {"a": 4.188, "c": 9.626}, "sites": [["U", "2a", 0, 0, 0], ["Ru", "4d", 0, 0.5, 0.25], ["Si", "4e", 0, 0, 0.3736]], "relaxed_in": "rVV10", "starting_structure": "a measured one from the Crystallography Open Database", "before_relaxation": {"space_group": "I4/mmm", "cell": {"a": 4.13, "c": 9.6}, "sites": [["U", "2a", 0, 0, 0], ["Ru", "4d", 0, 0.5, 0.25], ["Si", "4e", 0, 0, 0.371]]}}, "measured": ["Measured at an unlisted temperature: a = 4.130 Å and c = 9.600 Å (Burlet et al., Journal of Magnetism and Magnetic Materials 108, 202, 1992; COD 1539916). The relaxed volume is 3.1% larger. In the measured cell, the relaxed fractional coordinates put every atom within 0.03 Å of its measured place."], "notes_on_the_results": {"notes": ["Relaxed URu₂Si₂: space group I4/mmm, 5 atoms in the primitive cell, 16.89 Å³ per atom, 9.76 g/cm³", "Neighbours: U has 8 Ru at 3.19 Å and 8 Si at 3.20 Å [2 more Si at 3.60 Å]. Ru has 4 Si at 2.41 Å, 4 Ru at 2.96 Å and 4 U at 3.19 Å. Si has 4 Ru at 2.41 Å, 1 Si at 2.43 Å and 4 U at 3.20 Å [1 more U at 3.60 Å].", "Formation energy: −0.662 eV per atom, from α-U (space group Cmcm), hcp Ru (space group P6_3/mmc) and Si (space group Fd-3m).", "Magnetism: antiferromagnetic, with no net moment. Spins are opposed in all of the U–U pairs at 4.19 Å and in half at 5.65 Å. The spins form alternating (110) layers, 3.0 Å apart. The moments within atomic spheres, whose radii are about 0.4 of each atom's shortest bond and so grow with it, are U ±1.93 μB.", "This is the lowest state found from seven collinear starts. On the structure relaxed from parallel spins, rougher runs with fewer k-points give the states these energies in meV per U, by the share of U–U pairs that are opposed: this order (all at 4.19 Å, half at 5.65 Å and none at 5.92 Å), −3.4; half at 4.19 Å, 1/4 at 5.65 Å and half at 5.92 Å, −1.2; parallel, 0; half at 4.19 Å, half at 5.65 Å and half at 5.92 Å, +12.2. With each relaxed and with the full k-points, this state lies 9.4 meV per U below parallel spins. The list leaves out further states, from +12.8 up.", "Band gap (rVV10): none, so it is a metal. The density of states at the Fermi level, averaged over about 0.1 eV, is 0.87 per eV per atom. Spin–orbit coupling, which is left out, splits the 5f bands of uranium, and DFT can miss strong correlation in them, so the real states at the Fermi level may be quite different."]}, "run_times": {"this_calculation": ["VASP, rVV10 single point, 12 runs: from 38 s (5 atoms, 75 k-points, spin-polarised, light settings) to 18 min (10 atoms, 256 k-points, spin-polarised) on 16 vCPUs, summing to 64 min.", "VASP, rVV10 single point, 2 runs (20 atoms, spin-polarised, light settings): 9.4 min (128 k-points) and 10 min (108 k-points) on 32 vCPUs (AMD EPYC).", "The learned potential PET-OMat, finite-difference Hessian to precondition DFT's relaxation, 2 runs: 8 s (5 atoms) and 9 s (10 atoms) on 4 vCPUs (Intel Xeon).", "VASP, rVV10 relaxation, 2 runs (spin-polarised, 3 steps): 4.9 min (5 atoms, 243 k-points) and 13 min (10 atoms, 135 k-points) on 16 vCPUs.", "VASP, rVV10 single point with band energies, 2 runs (10 atoms, 256 k-points, bands at 136 k-points, spin-polarised): 21 to 33 min each on 16 vCPUs (AMD EPYC).", "Together these used 47 vCPU-hours."]}}